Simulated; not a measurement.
{"material": "P4mm BaTiO₃(100), distorted by relaxation, on P-6m2 WN(10-10)", "what": "A dielectric film's permittivity, and the inverse capacitance of its ideal interface, calculated in r²SCAN+rVV10", "check_against_measurements": "The interface capacitance from this method failed its check against measurements, so it is only an ideal, abrupt interface's and shouldn't be taken for a real device's. On six measured capacitors it did worse than guessing, being about 60 m²/F too low for two of amorphous Al₂O₃, for which sapphire stood in, and from 7 too low to 9 too high for the others. The permittivities were far better than guessing, but also missed the bars that were set beforehand: the static one through a few crystals with soft modes, and the electronic one narrowly.", "cell": {"method": "Both lattices are from r²SCAN+rVV10 in VASP, and the electrode is strained to fit the film. This is the pair's smallest fit, whose faces needn't be those that would grow. The learned potential PET-MAD, with D3's dispersion, relaxed 32 placings and chose the endings and how the two lie. r²SCAN+rVV10 in our DFT code then relaxed the stack to 0.01 eV/Å, within any symmetry that it nearly had, and with the electrode's last 3 Å held where that potential left it. The DFT runs have no spin. It wasn't searched for unstable modes, and nothing tests whether the two would react.", "film": {"bulk_lattice_lengths_A": [3.976, 3.976, 4.038], "atoms": 30, "thickness_between_outer_atoms_A": 22.1, "plane_at_the_interface_before_relaxing": "1 Ti and 2 O"}, "electrode": {"bulk_lattice_lengths_A": [2.845, 2.845, 2.888], "atoms": 16, "thickness_between_outer_atoms_A": 8.0, "plane_at_the_interface_before_relaxing": "2 N", "strain_in_the_plane": "−0.1% and −2.2%"}, "shortest_distance_across": "2.09 Å, from the electrode's N to the film's Ti"}, "warnings": ["Some of these results are doubtful; see the notes after them."], "with_frozen_ions": {"method": "r²SCAN+rVV10, with electrons and then holes drawn in by a charged sheet over the film. The ions are frozen.", "program": "our DFT code", "no_value": "The gate changed the filling of the film's own levels by more than our limit, which is 2% of the added carriers, with both electrons and holes. That says nothing of a real stack's leakage, since this functional's gaps are too narrow and the levels may belong to the film's cut faces."}, "bulk_crystal": {"method": "The dielectric response of the film's bulk crystal in r²SCAN+rVV10, along the film's normal, at 0 K and in a fixed cell", "program": "our DFT code", "known_error": "Against measurements, the electronic value was 5% too high on average (41 crystals). The static one was a median of 5% off (43), but up to 60% too high where a mode is soft, and over three times too high in rutile.", "why_null": "The crystal has an unstable mode at 0 K, and so no static permittivity.", "pressure_at_this_lattice_GPa": 0.0, "static_permittivity": null, "electronic_permittivity": 5.81}, "structure": {"about": "As relaxed above. The first 30 atoms are the film's.", "cell_in_the_plane_A": [[3.976, 0.0], [0.0, 4.038]], "symbols": "Ba O Ti O O Ba O Ti O O Ba O Ti O O Ba O Ti O O Ba O Ti O O Ba O Ti O O W N W N W N W N W N W N W N W N", "positions_A": "0.01 0.03 37.86; 2.00 2.03 37.90; 1.99 2.06 36.03; 2.00 4.05 35.98; 3.99 2.04 35.97; 0.00 0.04 33.96; 2.01 2.02 33.92; 1.95 2.13 32.01; 2.01 3.99 31.95; 0.04 2.01 31.95; 0.00 0.05 29.98; 2.02 2.01 29.93; 1.95 2.12 28.02; 2.01 3.98 27.96; 0.05 2.00 27.96; 0.00 0.04 25.99; 2.02 2.00 25.94; 1.95 2.11 24.04; 2.02 3.97 23.97; 0.05 1.99 23.97; 0.00 0.03 22.00; 2.02 1.99 21.96; 1.96 2.11 20.06; 2.02 3.95 19.99; 0.06 1.98 19.97; 3.99 0.03 17.97; 2.02 1.96 17.98; 1.99 2.13 16.11; 2.02 3.93 16.06; 0.05 1.95 15.83; 1.03 2.94 6.00; 1.03 0.92 6.73; 2.03 3.95 8.38; 2.03 1.93 9.28; 1.06 2.97 10.96; 1.00 0.97 11.72; 2.03 3.95 13.32; 2.03 1.92 14.03; 3.02 0.92 6.00; 3.02 2.94 6.73; 0.04 1.93 8.38; 0.04 3.95 9.27; 3.00 0.89 10.96; 3.06 2.88 11.72; 0.04 1.92 13.44; 0.04 3.95 13.98"}, "notes_on_the_results": {"warnings": ["In the film's middle, bonds have changed by 0.05 Å rms and the spacing by +0.3%. So it is no longer quite the named crystal."]}, "run_times": ["structure search with the learned potential PET-MAD and D3 (46 atoms): 154 s on 16 vCPUs (AMD EPYC).", "r²SCAN+rVV10 relaxation of the stack in our DFT code (46 atoms): 277 s on 16 vCPUs (AMD EPYC).", "r²SCAN+rVV10 gating of the stack with frozen ions in our DFT code, 2 runs (46 atoms): 350 to 358 s each on 16 vCPUs (AMD EPYC).", "r²SCAN+rVV10 dielectric response of the bulk crystal in our DFT code (5 atoms): 34 s on 16 vCPUs (AMD EPYC)."]}